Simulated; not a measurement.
{"formula": "Na3MnTi2Se6", "space_group": "P-1", "property": "orbital make-up of the electronic states", "method": {"name": "r²SCAN, with Löwdin's projections of the states", "program": "our DFT code", "known_error": "In our tests on 61 crystals, our DFT code and VASP agreed within 0.05 eV on a centre and 1 point on a share nine times in ten, but another choice of orbitals often changes a share by 10 to 60% of itself, and typically moves a centre by 0.1 eV, or by 0.3 for an early metal's d and 0.7 for a metal's p."}, "notes": ["Our DFT code projects the states on free atoms' orbitals, made orthogonal by Löwdin's method, and our own script averages over energy, so counts and shares are approximate.", "A shell's centre is the mean energy of the middle 80% of its filled states, over all its element's atoms, and its marks are the means around their 10% and 90% points. Its count includes its share of the bonds, so a formally empty shell has one too.", "Energies are from the valence-band top, and states are counted down to −12 eV, or −17 for Ti 3d and Se 4p. A shell may have gaps between its marks, so its centre is a mean and needn't be a level. Weight in a distant band can pull a mark far out, and the centre too.", "The shares of the highest filled and the lowest empty state are means over any states that are degenerate with them. Those within 0.3 eV can differ, since a flatter band nearby can outweigh that state.", "The rest of the states lies in shells that aren't named, such as most elements' outer s, or in no orbital, as between the atoms. Most metals' empty p shells aren't projected on, so their neighbours' counts and shares take in part of that weight.", "These states are calculated without spin–orbit coupling, which would split Se 4p.", "The remaining notes are on the crystal's structure and ground state.", "r²SCAN can choose the wrong magnetic order, or give one to a crystal that really has none."], "caution": "The crystal's structure or ground state is in some doubt; see the notes after the results.", "structure": {"cell": {"a": 6.596, "b": 6.599, "c": 7.196, "alpha": 81.4, "beta": 72.17, "gamma": 60.42}, "sites": [["Na", "1a", 0, 0, 0], ["Na", "2i", 0.3499, 0.3207, 0.9982], ["Mn", "1f", 0.5, 0, 0.5], ["Ti", "2i", 0.1545, 0.6518, 0.4991], ["Se", "2i", 0.0804, 0.3452, 0.7256], ["Se", "2i", 0.2253, 0.0016, 0.2942], ["Se", "2i", 0.4314, 0.6576, 0.7063]], "relaxed_in": "r²SCAN", "starting_structure": "a calculated one from the Alexandria database"}, "values": {"filled_shells": {"Mn 3d": {"electrons_per_atom": 5.3, "centre_eV": -3.26, "lower_mark_eV": -4.4, "upper_mark_eV": -1.4}, "Ti 3d": {"electrons_per_atom": 2.6, "centre_eV": -2.68, "lower_mark_eV": null, "upper_mark_eV": -0.2}, "Se 4p": {"electrons_per_atom": 4.9, "centre_eV": -3.05, "lower_mark_eV": -4.7, "upper_mark_eV": -1.4}}, "shares_within_0.3_eV_of_the_valence_band_top_percent": {"Ti 3d": 73, "Se 4p": 20, "Mn 3d": 3, "the rest": 4}, "shares_within_0.3_eV_of_the_conduction_band_bottom_percent": {"Ti 3d": 81, "Se 4p": 12, "Mn 3d": 1, "the rest": 6}, "shares_of_the_highest_filled_state_percent": {"Ti 3d": 63, "Se 4p": 27, "Mn 3d": 5, "the rest": 5}, "shares_of_the_lowest_empty_state_percent": {"Ti 3d": 78, "Se 4p": 10, "Mn 3d": 2, "the rest": 11}, "other_spins_edge_below_the_valence_band_top_eV": 0.66, "other_spins_edge_above_the_conduction_band_bottom_eV": 0.22, "top_and_bottom_have_opposite_spins": false}, "ground_state": {"method": "r²SCAN", "program": "our DFT code", "energy_above_hull_meV_per_atom": 3, "magnetic_order": "ferromagnetic", "kind_of_order_is_decided_in_this_method": false}, "notes_on_the_results": {"notes": ["Part of Ti 3d lies far down, among the s bands, which pull its lower mark down to −6.4 eV, so that isn't given as a value.", "The remaining notes are on the crystal's structure and ground state.", "The crystal's relaxation began in space group C2/m with 12 atoms in the primitive cell, and didn't keep that symmetry.", "The magnetic order is undecided, since the lowest states are too close to rank with confidence.", "The gap depends on the order: in r²SCAN and on the same k-points, another state, with opposed spins and no net moment, has a gap that is 0.12 eV wider.", "Without a U, the gap in r²SCAN of a compound with moments on an open d shell can be several times too narrow."]}, "run_times": {"this_property": ["Our DFT code, r²SCAN single point with density of states (24 atoms, 75 k-points, 360-point k-mesh for the density of states, spin-polarised): 15 min on 16 vCPUs (Intel Xeon)."]}}